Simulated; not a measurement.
{"formula": "CsKNaBi", "space_group": "P-3m1", "property": "refractive index and optical absorption", "method": {"name": "r²SCAN+rVV10 by independent particles, moved to HSE06's gap, without excitons, local fields, phonons or spin–orbit coupling", "program": "dft", "known_error": "In our test on PbTe, whose gap spin–orbit coupling nearly closes, this method falsely made it a solar cell of 28% efficiency."}, "notes": ["If p, d or f levels of Bi form a band edge, spin–orbit coupling mixes them, which can brighten a weak or forbidden transition, though not one that parity forbids, and can shrink the spread between polarisations.", "The onsets share the error of HSE06's gap. In our tests on 56 compounds of Tl, Pb or Bi, HSE06 without spin–orbit coupling missed the measured gap by 0.5 eV on average, and was usually too wide.", "The remaining notes are on the crystal's structure and ground state.", "Without spin–orbit coupling, the gap in r²SCAN+rVV10 of a compound of Pb, Bi or Po can be far wider than the real one, as it is in PbTe and Bi₂Te₃.", "With spin–orbit coupling a gap in r²SCAN+rVV10 is usually too narrow, so it needn't be nearer the real one than the gap without."], "caution": "Some of these results are doubtful; see the notes after them.", "structure": {"cell": {"a": 5.764, "c": 11.834}, "sites": [["Cs", "2d", "1/3", "2/3", 0.0909], ["K", "2d", "1/3", "2/3", 0.4189], ["Na", "2c", 0, 0, 0.2794], ["Bi", "2d", "1/3", "2/3", 0.7315]], "relaxed_in": "r²SCAN+rVV10", "starting_structure": "a calculated one from the Open Quantum Materials Database"}, "values": {"refractive_index_at_long_wavelengths": 2.8, "electronic_permittivity": 7.83, "refractive_index_at_589_nm": 2.84, "refractive_index_at_589_nm_by_polarisation": {"across c": 2.76, "along c": 3.0}, "birefringence_at_long_wavelengths": 0.149, "birefringence_at_589_nm": 0.239, "abbe_number": null, "onset_of_direct_absorption_at_1_per_μm_eV": 0.78, "onset_above_band_gap_eV": 0.24, "onset_of_direct_absorption_at_10_per_μm_eV": 1.75, "direct_absorption_at_589_nm_per_μm": 24, "efficiency_of_an_ideal_solar_cell_0.5_μm_thick_by_direct_absorption_percent": 14.1}, "ground_state": {"method": "r²SCAN+rVV10", "program": "dft", "energy_above_hull_meV_per_atom": 9, "magnetic_order": "none"}, "notes_on_the_results": {"notes": ["Spin–orbit coupling takes much of HSE06's gap, so this spectrum, which lacks it, may be far from the real one.", "Every transition is moved up by 0.10 eV, which makes the least direct gap 0.54 eV, as in HSE06. That is also its band gap.", "The transition across r²SCAN+rVV10's least direct gap, at Γ, is forbidden or nearly so: its Kane energy 2|p|²/m is under 0.01 eV. The first transition at that point whose mean Kane energy is 1 eV or more lies 0.20 eV higher.", "Some polarisation reaches 1 per μm at 0.76 eV, and at 0.99 eV all of them do, a spread of 0.23 eV. By axis, it is first reached at 0.76 eV across c and 0.99 eV along c.", "Up to 8 eV, the mean ε₂, smoothed by 0.1 eV, has peaks of 7.8 at 2.3 eV, 8.6 at 2.9 eV, 9.4 at 3.3 eV and 1.6 at 7.5 eV.", "Light of 589 nm lies above the direct gap, so the index there is the real part of a complex one, which we haven't tested and which can change fast with the wavelength. The mean index doesn't rise from 656 nm to 486, where it is 3.45 and 2.62, so it has no Abbe number.", "Sunlight (AM1.5G) offers 65.3 mA/cm² above the band gap of 0.54 eV, of which a film 500 nm thick on a mirror, with no reflection at its front, absorbs 55.7. With only the radiative loss of a perfect absorber with that gap, a film's efficiency would be 14.1%.", "Spin–orbit coupling, which is left out, leaves little or no band gap, and may move the onsets too. A solar cell's efficiency could be far from this one."]}, "run_times": {"this_property": ["HSE06 single point with band energies (8 atoms, 75 k-points, bands at 6 k-points): 93 s on 16 vCPUs (Intel Xeon).", "r²SCAN+rVV10 single point with independent-particle optics (8 atoms, 108 k-points, 99 bands, k·p interpolation between the k-points): 34 s on 4 vCPUs (Intel Xeon).", "r²SCAN+rVV10 single point with independent-particle optics (8 atoms, 108 k-points, 1 k-point for the optics, 12 empty bands): 32 s on 4 vCPUs (Intel Xeon).", "Together these used 29 vCPU-minutes."]}}